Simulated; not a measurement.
{"formula": "Ta8Pd", "space_group": "I4/mmm", "property": "relaxed structure and formation energy", "method": {"name": "r²SCAN", "program": "dft", "known_error": "On alloys and other crystals with few anions or none in our tests, it missed measured formation enthalpies by 0.05 eV per atom and volumes by 1.5% on average. Its competing phases and elements may have used any of our builds. Put on one zero, their energies agreed within 0.13 meV per atom in nine of ten, but about one magnetic run in fifty ended in another state."}, "notes": ["A learned potential took the relaxation's first steps, and DFT finished it. No distortion of lower symmetry was looked for, except any that an order of spins or orbitals brings, so the crystal may be unstable against one.", "The values with spin–orbit coupling rest on a further run, with no atom moved. All the others leave it out.", "The hull is built from a list of measured and predicted phases of these elements, in the same method. Most of those were relaxed by a learned potential and then loosely by DFT, which in a few left the potential's cell as it was.", "In our tests the cohesive energies of 22 transition metals missed by 0.4 eV per atom on average, and a compound carries its elements' errors in proportion.", "The states at the Fermi level are averaged over about 0.1 eV.", "A label such as Ta1 counts that element's sites, in the structure's order.", "The formation energy is relative to bcc Ta and fcc Pd (ferromagnetic in r²SCAN, unlike the real metal; the moments lower that metal by about 10 meV per Pd atom).", "Our list of phases has no other structure of this formula, so none was compared."], "values": {"formation_energy_eV_per_atom": -0.096, "energy_above_hull_meV_per_atom": 0, "cohesive_energy_eV_per_atom": 7.62, "band_gap_eV": 0.0, "states_at_fermi_level_per_eV_per_atom": 0.67, "unenhanced_sommerfeld_coefficient_mJ_per_K2_per_mol_of_atoms": 1.58, "density_g_per_cm3": 16.26, "volume_Å3_per_atom": 17.63, "magnetic_order": "none", "formation_energy_with_spin_orbit_eV_per_atom": -0.096, "band_gap_with_spin_orbit_eV": 0.0, "states_at_fermi_level_with_spin_orbit_per_eV_per_atom": 0.69, "dimensions_of_bonding": 3, "is_polar": false, "nearest_neighbours_Å": {"Ta–Ta": 2.83, "Ta–Pd": 2.85}, "neighbours": {"Ta1": "12 Ta (6 at 2.83 and 6 at 3.22 to 3.38 Å) and 2 Pd at 2.85 Å", "Ta2": "13 Ta (8 at 2.83 to 2.86 and 5 at 3.22 to 3.38 Å) and 1 Pd at 3.21 Å", "Pd": "12 Ta (8 at 2.85 and 4 at 3.21 Å)"}, "shortest_distances_of_other_pairs_Å": {"Pd–Pd": 3.38}, "lowest_mixture_of_other_formulas": [{"formula": "Ta", "space_group": "P-42_1m", "share_of_atoms": 0.667, "formation_energy_eV_per_atom": -0.01, "lies_below_the_elements_reference": true, "structure_is_from": "the Materials Project"}, {"formula": "Ta2Pd", "space_group": "P4/nmm", "share_of_atoms": 0.333, "formation_energy_eV_per_atom": -0.267, "structure_is_from": "OQMD"}], "energy_above_that_mixture_meV_per_atom": 0}, "structure": {"cell": {"a": 9.688, "c": 3.382}, "sites": [["Ta", "8h", 0.3327, 0.3327, 0], ["Ta", "8i", 0.3318, 0, 0], ["Pd", "2a", 0, 0, 0]], "relaxed_in": "r²SCAN", "before_relaxation": {"source": "a guess, made by putting other elements into another crystal's structure, and relaxing or resizing it with learned potentials", "space_group": "I4/mmm", "cell": {"a": 9.803, "c": 3.295}, "sites": [["Ta", "8h", 0.3341, 0.3341, 0], ["Ta", "8i", 0.3347, 0, 0], ["Pd", "2a", 0, 0, 0]]}}, "notes_on_the_results": {"notes": ["The relaxed crystal is itself among the listed phases, one built by analogy with a form of Ta₈Pt.", "No lower state came from starting with parallel spins."]}, "run_times": {"relaxation_and_ground_state": ["The learned potential PET-MAD, first guess at the structure, which DFT may not use (9 atoms): 12 s on 4 vCPUs (AMD EPYC).", "r²SCAN single point, 5 runs (9 atoms): from 7 s (192 k-points, light settings) to 17 s (648 k-points) on 4 vCPUs (AMD EPYC), summing to 57 s.", "r²SCAN relaxation (9 atoms, 375 k-points, 7 steps): 12 s on 16 vCPUs (AMD EPYC).", "r²SCAN single point with band energies (9 atoms, 375 k-points, bands at 134 k-points): 8 s on 16 vCPUs (AMD EPYC).", "r²SCAN single point with density of states (9 atoms, 135 k-points, 1,080-point k-mesh for the density of states): 17 s on 4 vCPUs (AMD EPYC).", "r²SCAN+SOC single point with density of states (9 atoms, 135 k-points, 1,080-point k-mesh for the density of states): 21 s on 16 vCPUs (AMD EPYC).", "Together these used 17 vCPU-minutes."]}}